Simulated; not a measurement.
{"formula": "C3H4AgN3", "space_group": "Pna2_1", "property": "Seebeck coefficient against doping and temperature", "of": {"carriers": "electrons"}, "method": {"name": "Boltzmann equation at a constant relaxation time, on HSE06's bands with spin–orbit coupling, as our own script fitted them to its levels and r²SCAN's", "program": "The DFT code and BoltzTraP2 26.3.1", "known_error": "In our only tests with gaps over 1 eV in r²SCAN, on three oxides and TiCoSb, whose gaps reach 2.2 eV, it fell short of all 14 measured coefficients, typically by a third. Our checks add no k-points between the lines that a note describes, so a value can occasionally be off by several times what they show, above all where many bands cross near an edge, as in a supercell."}, "notes": ["Each mass is that of one parabolic band with as many electrons and the same conductivity or Seebeck coefficient.", "The values without an axis are for grains of all orientations side by side.", "While one sign of carrier conducts, the coefficient depends on how the relaxation time changes with energy, and not on its length. The second set of values has scattering in proportion to the density of states, which in doped crystals missed measurements by more, nearly always falling short, and sometimes had the wrong sign.", "The highest power factor is sought among the dopings of 10¹⁷ to 10²¹ per cm³ that give the coefficient the carriers' own sign, and leave the Fermi level within 0.5 eV of the gap.", "Doping only moves the Fermi level in the static crystal's bands, which is crude at 10²¹ per cm³. Phonon drag and polarons are left out, and whether the crystal can be so doped or so heated isn't calculated.", "The remaining notes are on the crystal's structure and ground state.", "The gap in r²SCAN+rVV10 is typically 20 to 30% too narrow, by our tests."], "structure": {"cell": {"a": 11.099, "b": 11.024, "c": 3.505}, "sites": [["Ag", "4a", 0.1149, 0.0998, 0], ["C", "4a", 0.0702, 0.6379, 0.345], ["C", "4a", 0.1316, 0.7443, 0.5128], ["C", "4a", 0.236, 0.3598, 0.2431], ["N", "4a", 0.0765, 0.8478, 0.5953], ["N", "4a", 0.1627, 0.9233, 0.7435], ["N", "4a", 0.25, 0.7473, 0.6023], ["H", "4a", 0.014, 0.3334, 0.7122], ["H", "4a", 0.0494, 0.5699, 0.5627], ["H", "4a", 0.1284, 0.5954, 0.1331], ["H", "4a", 0.1518, 0.3954, 0.347]], "relaxed_in": "r²SCAN+rVV10", "starting_structure": "a measured one from the Crystallography Open Database"}, "values": {"net_doping_per_cm3": [1e+18, 1e+19, 1e+20, 1e+21], "seebeck_coefficient_microvolt_per_K": {"300 K": [-613, -417, -238, -93], "600 K": [-720, -522, -326, -140], "900 K": [-759, -561, -363, -168]}, "seebeck_coefficient_with_scattering_by_density_of_states_microvolt_per_K": {"300 K": [-499, -302, -126, -65], "600 K": [-638, -441, -251, -113], "900 K": [-710, -512, -317, -144]}, "seebeck_coefficient_by_axis_microvolt_per_K": {"a": {"300 K": [-615, -419, -240, -95], "600 K": [-722, -524, -328, -140], "900 K": [-759, -561, -363, -166]}, "b": {"300 K": [-593, -397, -218, -87], "600 K": [-707, -509, -314, -134], "900 K": [-751, -552, -355, -162]}, "c": {"300 K": [null, null, null, -98], "600 K": [-739, -541, -343, -149], "900 K": [-775, -577, -378, -182]}}, "conductivity_over_relaxation_time_1e18_per_ohm_m_s": {"300 K": [0.022, 0.22, 2.1, 17], "600 K": [0.017, 0.17, 1.7, 15], "900 K": [0.015, 0.15, 1.5, 13]}, "conductivity_over_relaxation_time_by_axis_1e18_per_ohm_m_s": {"a": {"300 K": [0.039, 0.38, 3.6, 30], "600 K": [0.03, 0.3, 3.0, 27], "900 K": [0.026, 0.26, 2.6, 24]}, "b": {"300 K": [0.021, 0.21, 1.9, 13], "600 K": [0.014, 0.14, 1.4, 11], "900 K": [0.011, 0.11, 1.1, 9.9]}, "c": {"300 K": [null, null, null, 8.0], "600 K": [0.0077, 0.077, 0.77, 7.3], "900 K": [0.0071, 0.071, 0.7, 6.7]}}, "fermi_level_above_the_conduction_band_bottom_eV": {"300 K": [-0.11, -0.05, 0.02, 0.12], "600 K": [-0.3, -0.18, -0.05, 0.09], "900 K": [-0.5, -0.32, -0.14, 0.06]}, "conductivity_mass_in_electron_masses": {"300 K": [1.3, 1.3, 1.3, 1.7], "600 K": [1.6, 1.6, 1.7, 1.9], "900 K": [1.9, 1.9, 1.9, 2.1]}, "seebeck_mass_in_electron_masses": {"300 K": [2.5, 2.6, 2.8, 3.3], "600 K": [2.9, 2.9, 2.9, 2.8], "900 K": [2.6, 2.6, 2.6, 2.4]}, "highest_power_factor_over_relaxation_time_1e10_W_per_m_K2_s": {"300 K": 17, "600 K": 31, "900 K": 38}, "doping_at_that_power_factor_per_cm3": {"300 K": 5e+20, "600 K": 7e+20, "900 K": 8e+20}, "seebeck_coefficient_at_that_power_factor_microvolt_per_K": {"300 K": -138, "600 K": -174, "900 K": -184}, "gap_of_these_bands_eV": 5.2}, "ground_state": {"method": "r²SCAN+rVV10", "program": "dft", "energy_above_hull_meV_per_atom": 216, "magnetic_order": "none"}, "notes_on_the_results": {"notes": ["The bands are r²SCAN's, corrected by a fit to HSE06's own levels at 38 k-points. Near the edges the fit misses a point that is left out of it by about 3 meV, on average.", "The bands have a gap of 5.20 eV, against a gap of 3.92 eV in r²SCAN with spin–orbit coupling.", "Within 0.3 eV of their bottom, the conduction bands have minima at Γ (one valley), at the zone-boundary point k = (0, 0.5, 0.5) (one valley, shared by 2 bands, 0.04 eV higher) and at the zone-boundary point k = (0, 0.5, 0) (one valley, in one spin–orbit branch, 0.30 eV higher). Here k is in the reciprocal axes of the conventional cell. Valleys with a barrier of under 15 meV between them count as one. Where the coupling parts the spins, a valley that is named for a point may lie beside it. Where two bands cross, the interpolation can make the crossing look like a valley.", "The sums count the calculated bands' states within 1.2 eV of the band edges, with BoltzTraP2's limit on the Fermi function's argument (fd._FD_XMAX) set to 60. For the second set, our script finds the mean squared velocity at each energy in bins of 0.005 meV, on up to eight randomly shifted k-meshes.", "BoltzTraP2 interpolated the bands from 450 k-points that symmetry leaves distinct, and misses further points near the edges by about 1 meV. The crystal's lattice planes lie up to 11.1 Å apart, so each k-point near a band edge was put on a line of 12 across the zone, at right angles to those planes. As a check, the sums were repeated with lines of half as many, and with a Fourier series that is smoother from one line to the next, each time with other random shifts. That changes the given tables of Seebeck coefficients and conductivities by 5% or less, with a coefficient's size taken as at least 86 μV/K and at most 500. Any that it changes by over 5%, or doesn't give, is null, as is an axis's coefficient wherever its conductivity is. So is any mass or power factor that rests on one, or itself changes by over 10%, or whose best doping isn't settled.", "The remaining notes are on the crystal's structure and ground state.", "Its volume ends 8% smaller and its cell's c ends 8% shorter than in the measured structure from which it began."]}, "run_times": {"this_property": ["r²SCAN single point (44 atoms, 24 k-points): 23 s on 4 vCPUs (AMD EPYC).", "r²SCAN single point (44 atoms, 108 k-points): 26 s on 16 vCPUs (AMD EPYC).", "r²SCAN single point with band energies, 2 runs (44 atoms, 24 k-points): 16 s (bands at 26 k-points) and 34 s (bands at 63 k-points) on 16 vCPUs (AMD EPYC).", "r²SCAN+SOC single point with band energies, 7 runs (44 atoms, 24 k-points): from 14 s (bands at 6 k-points) to 2.9 min (bands at 61 k-points) on 16 vCPUs, summing to 8.4 min.", "Gaussian-process model of a hybrid's correction to the bands, 3 runs: 2 to 3 s each on 4 vCPUs (Intel Xeon), summing to 8 s.", "HSE06+SOC single point with band energies, 4 runs (44 atoms, 12 k-points, light settings): from 5.2 min (bands at 6 k-points) to 12 min (bands at 9 k-points) on 32 vCPUs (Intel Xeon), summing to 34 min.", "r²SCAN+SOC single point with band energies, 4 runs (44 atoms, 24 k-points, bands at 70 k-points): 1.7 to 5.6 min each on 16 vCPUs (Intel Xeon), summing to 16 min.", "BoltzTraP2, band interpolation and Boltzmann transport, 3 runs (44 atoms, 48 bands): from 51 s (450 irreducible k-points) to 54 s (316 irreducible k-points) on 4 vCPUs (Intel Xeon), summing to 2.6 min.", "BoltzTraP2, band interpolation and search for valleys (44 atoms, 48 bands, 176 irreducible k-points): 3 s on 4 vCPUs (Intel Xeon).", "Together these used 25 vCPU-hours."]}}